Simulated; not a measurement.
{"formula": "Hf3SnO8", "space_group": "P2", "property": "point defect", "of": {"defect": "Pm on Hf's site", "site": ["Hf", "1c", 0.5, 0.4998, 0]}, "method": {"name": "HSE06 supercell at one k-point, with the atoms held where r²SCAN left them after a search in PBEsol, and corrected for its size, with the 4f electrons of Pm held in the core, as many as Pm³⁺ has", "program": "VASP 6.6.1, with our DFT code for the band gap and the permittivities, and pydefect 0.10.1 for the correction", "known_error": "This sort of defect wasn't checked systematically, but donors' levels deeper than 0.1 eV were 0.3 eV from measured ones on average, and anion vacancies' 0.5 eV; any level at which the 4f shell of Pm gains or loses an electron is missing, and so is any charge that needs one; it binds localised holes less deeply than our study in r²SCAN, by up to 2 eV in the widest gaps."}, "notes": ["VASP then ran HSE06 on four of the defect's structures and on the perfect cell, with the atoms held. Those are the states that were stable in r²SCAN or might become so, and the hybrid hasn't tested any other charge. The valence-band top is the perfect cell's highest level, moved by r²SCAN's step from its k-point to the true top, and the gap of 5.5 eV is HSE06's by our DFT code. These values leave out spin–orbit coupling, which hardly changes the ground state's gap.", "The 4f electrons of Pm are held in the core, so any band edge, level or trapping that they would bring is left out.", "This Pm has no valence electron left to give once the defect's charge is −1, so at +3 the further holes are on the host's atoms. Only the nearest neighbours are listed, so longer bonds may be left out.", "The remaining notes are on the crystal's structure and ground state.", "The gap in r²SCAN is typically 20 to 30% too narrow, by our tests."], "caution": "Some of these results are doubtful; see the notes after them.", "structure": {"cell": {"a": 4.882, "b": 5.728, "c": 5.217, "beta": 90.51}, "sites": [["Hf", "1a", 0, 0, 0], ["Hf", "1b", 0, 0.6424, 0.5], ["Hf", "1c", 0.5, 0.4998, 0], ["Sn", "1d", 0.5, 0.1474, 0.5], ["O", "2e", 0.2208, 0.7115, 0.83], ["O", "2e", 0.231, 0.9239, 0.329], ["O", "2e", 0.2729, 0.4225, 0.3251], ["O", "2e", 0.2752, 0.2105, 0.8249]], "relaxed_in": "r²SCAN", "starting_structure": "a calculated one from the Materials Project"}, "values": {"host_band_gap_eV": 5.51, "stable_charges": null, "transition_levels": [{"charges": "+3/-1", "above_valence_band_eV": null, "below_conduction_band_eV": null}]}, "ground_state": {"method": "r²SCAN", "program": "our DFT code", "energy_above_hull_meV_per_atom": 34, "magnetic_order": "none"}, "notes_on_the_results": {"notes": ["Charges from +3 to −1 were calculated, in a supercell of 96 atoms whose images lie 11.3 Å apart. There, at one mean-value k-point, away from Γ, VASP relaxed 18 defect structures with PBEsol, and then, with r²SCAN, the best at each charge that the defect held. A relaxation stops, often at its first step in the second functional, once it is predicted to gain under 4 meV more in the first or 8 meV in the second, and that gain is counted. One that runs out of steps may have up to 50 meV left. The size correction (after Kumagai and Oba) uses a static permittivity of 17 to 21 by axis. Of three sites it is on the one that is lowest at a charge of −1, by 0.01 and 0.04 eV in PBEsol. Its other charges were started only there, and on another site its levels may differ.", "As the Fermi level rises through the gap, the defect's charge seems to go from +3 to −1. (+3/−1) isn't settled: at a charge of +2, its electron might trap itself in so polar a crystal, and no distortion that would trap it was calculated. Whatever that state's energy, the charges +3 and +1 cross 0.80 eV above the valence-band top and 4.70 eV below the conduction-band bottom. The charge of −1 may not be stable at all, since the state at a charge of +2 may lie lower.", "Counting from the valence-band top, the study from r²SCAN's energies, in the same gap, has (+3/0) unsettled at 0.53 eV; (0/−1) at 1.03 eV. That study's energy at a charge of 0 isn't plain r²SCAN's, whose self-interaction tends to spread a carrier. The trapped hole's energy is taken from its orbital, as calculated in the same structure without that carrier.", "At a charge of −1, it has 6 O at 2.19 to 2.40 Å, where Hf had 6 O at 2.02 to 2.18 Å. At a charge of +3, it has 5 O at 2.12 to 2.53 Å, where Hf had 6 O at 2.02 to 2.18 Å (of which 1 O is now 2.65 Å away), and lies 0.3 Å off the site, and one O atom has moved 1.8 Å off its site, and two O have formed a bond of 1.45 Å.", "At a charge of +3, HSE06 leaves a force of 1.6 eV/Å, net of any in the perfect cell, on an atom, so that state might gain up to some tenths of an eV by relaxing. With self-interaction taken out, the study in r²SCAN traps a hole 1.03 eV from the valence-band top, at a charge of 0. Methods can differ by half an eV or more on such a carrier, even on one structure.", "These further numbers aren't settled. By HSE06's own states, at +3, +1, 0 and −1, (+3/−1) lies 0.69 eV above the valence-band top.", "HSE06 often makes so wide a gap too narrow, by a few tenths of an eV or, in the widest, by over 2 eV, so levels may lie further from one edge or both than is given, and one just inside the true gap may be missed."]}, "run_times": {"this_property": ["Our DFT code, r²SCAN single point (12 atoms, 72 k-points): 16 s on 4 vCPUs (Intel Xeon Platinum 8488C).", "Our DFT code, HSE06 single point with band energies (12 atoms, 36 k-points, bands at 2 k-points): 48 s on 16 vCPUs (AMD EPYC).", "Our DFT code, r²SCAN single point with band energies (12 atoms, 128 k-points, bands at 4 k-points): 18 s on 4 vCPUs (Intel Xeon 6975P-C).", "Our DFT code, r²SCAN DFPT Γ-point phonons, permittivity and Born charges with their ground state (12 atoms, 72 k-points, further k-points of its own for the field's response): 28 s on 16 vCPUs (AMD EPYC).", "pydefect, finite-size charge corrections, 29 runs: 2 s each on 4 vCPUs, summing to 58 s.", "Its runs, timed or not, include those on the perfect crystal, and the semilocal search for the defect's structures."]}}